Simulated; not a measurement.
{"material": "amorphous Hf₈₄Lu₁₆ oxynitride with 50% N", "nominal_atomic_percent": {"Hf": 33.12, "Lu": 6.31, "N": 30.28, "O": 30.28}, "how_its_cells_were_made": "The learned potential PET-MAD-S 1.6 cooled 6 melts of about 100 atoms (starting temperature 4400 to 4500 K) at 97 to 300 K/ps, with its pressure corrected to DFT's, to 45% of their starting temperature, and then to 300 K in a few ps. VASP, in r²SCAN+rVV10 without spin, then relaxed each glass's atoms and volume at 0 K. Springs kept the hot anions from pairing. So fast a quench leaves more disorder than a real glass has, and the composition may really crystallise or unmix.", "cell": "Number 6 of 6. One cell's values scatter about the glass's.", "atoms_in_the_cell": {"Hf": 34, "Lu": 7, "N": 31, "O": 32}, "structure": {"method": "A learned potential's quench, last relaxed in r²SCAN+rVV10 by our DFT code.", "cubic_cell_side_angstrom": 11.04, "positions_angstrom": {"Hf": [[1.25, 4.41, 6.55], [8.58, 3.26, 1.46], [6.25, 6.98, 4.7], [6.31, 10.09, 0.77], [3.62, 1.92, 7.2], [6.39, 4.43, 6.93], [5.95, 1.18, 3.07], [1.6, 6.88, 8.99], [6.74, 8.73, 7.97], [7.81, 6.95, 1.54], [6.25, 2.41, 9.69], [8.46, 4.34, 4.35], [9.17, 8.25, 9.99], [2.47, 4.64, 0.15], [2.67, 1.26, 4.11], [0.98, 7.28, 1.23], [9.36, 6.35, 6.7], [9.34, 10.38, 1.65], [10.16, 5.05, 9.68], [3.73, 7.11, 2.8], [5.9, 4.46, 1.78], [4.18, 10.38, 8.87], [1.8, 9.71, 6.97], [4.62, 7.45, 10.6], [4.73, 9.84, 5.56], [7.78, 9.87, 4.4], [7.04, 5.49, 9.81], [9.19, 3.13, 7.48], [0.23, 8.7, 4.27], [3.48, 1.64, 0.28], [3.18, 9.99, 1.83], [0.82, 1.93, 8.87], [6.87, 1.12, 6.49], [3.25, 6.96, 6.06]], "Lu": [[10.34, 0.89, 4.97], [0.57, 5.03, 3.42], [8.84, 0.79, 9.82], [1.05, 9.99, 10.17], [9.79, 9.67, 7.28], [4.11, 4.13, 4.73], [0.48, 1.79, 1.52]], "N": [[5.13, 5.58, 3.28], [8.33, 4.86, 8.13], [8.59, 0.01, 6.0], [10.31, 4.64, 5.25], [10.99, 5.6, 7.91], [1.97, 8.52, 2.56], [5.29, 2.79, 6.37], [6.09, 6.23, 0.57], [9.82, 10.08, 3.54], [7.63, 5.68, 5.56], [7.27, 3.67, 10.99], [8.59, 7.76, 7.98], [4.67, 8.54, 1.44], [3.73, 8.85, 7.43], [2.31, 5.7, 1.88], [7.37, 10.79, 2.43], [7.14, 2.86, 2.88], [6.59, 8.68, 5.91], [4.34, 7.96, 4.57], [2.26, 5.41, 4.95], [0.44, 10.39, 5.66], [8.11, 5.17, 2.42], [0.8, 5.75, 10.59], [0.66, 8.64, 8.31], [1.72, 2.57, 10.82], [8.81, 6.34, 10.67], [10.73, 0.24, 8.96], [7.72, 1.98, 8.35], [8.14, 8.96, 0.58], [6.15, 0.16, 4.78], [5.55, 10.93, 7.51]], "O": [[10.53, 3.72, 1.97], [2.34, 0.32, 8.33], [6.77, 0.67, 10.66], [2.5, 5.84, 7.57], [10.15, 3.01, 9.46], [9.91, 7.97, 5.56], [7.39, 7.96, 3.32], [5.72, 4.22, 8.81], [5.01, 5.69, 6.13], [0.76, 1.85, 3.69], [5.97, 7.04, 8.94], [4.22, 2.39, 3.47], [10.84, 8.43, 0.02], [3.74, 10.55, 3.69], [7.95, 2.96, 5.85], [0.22, 10.78, 0.96], [2.56, 2.78, 5.58], [4.34, 1.62, 9.39], [4.36, 3.47, 0.69], [3.22, 0.32, 5.94], [9.3, 1.37, 0.98], [0.02, 2.48, 6.94], [2.27, 3.19, 8.03], [5.49, 9.27, 9.93], [1.72, 8.17, 5.58], [3.52, 5.83, 10.05], [10.82, 6.97, 2.83], [2.46, 0.99, 1.99], [4.91, 0.45, 1.43], [3.08, 10.68, 10.8], [2.48, 8.1, 10.54], [8.2, 9.95, 8.96]]}}, "density": {"method": "The volume that VASP's r²SCAN+rVV10 gave after the learned potential's quench.", "known_error": "It was 4% from the measured density (root mean square) in 45 oxide glasses and dense films.", "g_per_cm3": 10.2}, "thermal_conductivity": {"method": "Calculated by the harmonic theory of Allen and Feldman, in r²SCAN+rVV10 without spin, by our plane-wave PAW DFT code. That relaxed the cell's atoms again at its volume, to 0.003 eV/Å, and found its force constants by perturbation theory, at 500 eV and Γ. They were interpolated to 4×4×4 wavevectors, with the long-ranged forces of the Born charges. A mode's diffusivity sums its couplings to the others by the heat flux, and we gave that sum's delta function a Gaussian's standard deviation of 1.1 meV, which is four spacings of the lower half of the modes. The modes have Bose–Einstein statistics, and the structure is frozen at every temperature. Anharmonicity, the long free paths of sound waves, any electrons' heat and a film's interfaces are left out.", "known_error": "It usually reads low, and it failed its check on films. For about 55 bulk oxide glasses at room temperature, it gave a median 0.8 of the measured value, and 0.65 to 1.1 for eight in ten. About a quarter of those were measured as diffusivities, which we multiplied by our own heat capacities. For 19 oxide and nitride films the median was 0.8 too, but that range was 0.5 to 1.6, and it predicted the changes between one laboratory's films no better than assuming none. In–Zn and In–Ga–Zn oxides read 0.45 to 0.75, and no oxide of Hf or Zr could be checked. Other temperatures are nearly unchecked, and the cold values can be much lower still, as Si₃N₄'s was at 100 K.", "at_300_k_w_per_m_k": 0.815, "along_x_y_and_z_at_300_k_w_per_m_k": [0.807, 0.816, 0.822], "by_temperature_w_per_m_k": {"100 K": 0.421, "150 K": 0.562, "200 K": 0.673, "250 K": 0.755, "300 K": 0.815, "400 K": 0.89, "500 K": 0.931, "600 K": 0.956}}, "dielectric_response": {"method": "Perturbation theory in r²SCAN+rVV10 by our DFT code, on a shifted 2×2×2 mesh, with the ions' part from the harmonic modes at Γ. One soft mode can dominate that part in a cell.", "known_error": "These weren't themselves checked against measurements. In 356 oxide cells both constants were a median 2% above those of a method in VASP, whose static constant erred by about 25% against measured oxides. That one was 1.6 to 1.8 times too high for five of nine films with much La or Zr, and only 0.4 to 0.6 of the four highest measured constants, those of Nb₂O₅, SrTa₂O₆, LaLuO₃ and a bismuth borate.", "electronic_dielectric_constant": 5.99, "static_dielectric_constant": 27.8, "mean_born_charges_e": {"Hf": 4.84, "Lu": 3.63, "N": -3.33, "O": -2.71}}, "notes_on_the_results": {"remarks": ["1 of the 6 melts showed Bragg peaks at first, and ended amorphous only when cooled again, faster."]}, "run_times": ["r²SCAN+rVV10 relaxation, perturbation theory with a field and Allen–Feldman sums in our DFT code (104 atoms): 1,130 s on 16 vCPUs (AMD EPYC)."]}